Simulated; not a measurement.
{"formula": "Cs2NaFeCl6", "space_group": "Fm-3m", "property": "the electronic and static permittivities, Born charges and optical vibrations at Γ", "method": {"name": "the dielectric response, starting from the crystal as relaxed in HSE06", "program": "our DFT code", "run_in": "HSE06", "as_run": ["Our DFT code calculated the response to a field and the vibrations at Γ by perturbation theory in HSE06, for the relaxed crystal, in its magnetic order and averaged over that order's domains. The force constants come from a coarser k-mesh than usual, on which soft polar vibrations come out too soft."], "by_quantity": ["birefringence: HSE06, of the electrons alone, at long wavelengths; in size", "refractive index: HSE06, of the electrons alone, at long wavelengths"], "in_general": "Perturbation theory gives the electronic permittivity and, except in most magnets, the Born charges. Where it can't take the ground state's functional, another stands in. Harmonic vibrations give the ions' part. Against measurements, r²SCAN's electronic permittivity was typically 5% off (HSE06's 2%), at worst 31% high or 66% low, and the top frequency 3%. Across 120 crystals, r²SCAN's static permittivity was typically 4% off below 20, and 21% above. Our DFT code gives the electrons' response and force constants. A repeat uses VASP. Our own scripts take slopes where runs give only forces or Berry phases, impose symmetry and sum rules, find the modes, and apply Gonze and Lee's formulas."}, "caution": "Some of these results are doubtful; see the notes after them.", "values": {"electronic_permittivity": 2.91, "static_permittivity": 8.9, "refractive_index": 1.706, "birefringence": 0, "lowest_optical_vibration_at_Γ_in_cm⁻¹": 49, "highest_vibration_at_Γ_without_the_longitudinal_shift_in_cm⁻¹": 286, "highest_vibration_at_Γ_with_the_longitudinal_shift_in_cm⁻¹": 292}, "structure": {"cell": {"a": 10.448}, "sites": [["Cs", "8c", 0.25, 0.25, 0.25], ["Na", "4a", 0, 0, 0], ["Fe", "4b", 0.5, 0.5, 0.5], ["Cl", "24e", 0.2702, 0, 0]], "relaxed_in": "HSE06", "starting_structure": "a measured one from the Crystallography Open Database"}, "notes_on_the_results": {"notes": ["Our DFT code calculated the response to a field and the vibrations at Γ by perturbation theory in HSE06, for the relaxed crystal, in its magnetic order and averaged over that order's domains. The force constants come from a coarser k-mesh than usual, on which soft polar vibrations come out too soft.", "Electronic permittivity ε∞, with the ions held: 2.91. Well below the gap and above the vibrations, the mean gives a refractive index of 1.706.", "Born charges in e, as means over directions: Cs +1.32, Na +1.45, Fe +3.19, Cl −1.21 (principal values −2.01, −0.81 and −0.81).", "Static permittivity, with the ions free and the cell held: 8.85. Of the 5.94 that the ions add to the mean, 2.98 comes from the vibration at 118 cm⁻¹ (kinetic energy 70% Na and 25% Cl), 2.07 from that at 61 cm⁻¹ (52% Cs, 33% Cl and 11% Fe) and 0.90 from that at 246 cm⁻¹ (53% Cl and 46% Fe). The polar vibrations' mean frequency, weighted by what each adds and taken over inverse squares, is 87 cm⁻¹.", "Optical vibrations at Γ, without the longitudinal shift, in cm⁻¹: 49 (×3), 49 (×3), 61* (×3), 104 (×3), 118* (×3), 155 (×3), 168 (×2), 181* (×3), 246* (×3), 286. Those marked * are infrared-active. The lowest one's kinetic energy is 100% Cs, and the highest one's 100% Cl. With the field that a long polar wave brings, the highest frequency in any direction is 292 cm⁻¹, and that vibration's kinetic energy is 52% Cl and 46% Fe."]}, "run_times": {"this_calculation": ["Our DFT code, HSE06 DFPT Γ-point phonons with their ground state (20 atoms, 8 k-points, spin-polarised): 37 min on 32 vCPUs (Intel Xeon).", "Our DFT code, HSE06 single point (20 atoms, 8 k-points, spin-polarised): 25 s on 16 vCPUs (Intel Xeon).", "Our DFT code, HSE06 DFPT permittivity and Born charges with their ground state (20 atoms, 8 k-points, spin-polarised): 9.0 min on 32 vCPUs (AMD EPYC).", "Together these used 25 vCPU-hours."]}}